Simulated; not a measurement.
{"formula": "InAsS4", "space_group": "I-4", "property": "point defect", "of": {"defect": "Si on As's site"}, "method": {"name": "r²SCAN+rVV10 supercell at one k-point, searched from several starting structures in PBEsol, corrected for its size, and set against HSE06's band edges", "program": "VASP 6.6.1, with our DFT code for the band edges and the permittivity, and pydefect 0.10.1 for the correction", "known_error": "Twenty-four acceptors' levels were 0.26 eV from measured ones on average, and mostly too deep, and localised holes were up to 0.8 eV too deep; formation energies were 0.5 eV off for Schottky and Frenkel pairs, nearly all in halides, and a like calculation of neutral oxygen vacancies was 0.8 eV off."}, "notes": ["Charges from +3 to −1 were calculated, in a supercell of 48 atoms whose images lie 11.4 Å apart. There, at one mean-value k-point, away from Γ, VASP relaxed 18 defect structures with PBEsol, and then, with r²SCAN+rVV10, the best at each charge that the defect held. A relaxation stops, often at its first step in the second functional, once it is predicted to gain under 4 meV more in the first or 8 meV in the second, and that gain is counted. One that runs out of steps may have up to 50 meV left. The size correction (after Kumagai and Oba) uses a static permittivity of 8.3 to 10.5 by axis.", "The remaining notes are on the crystal's structure and ground state.", "The gap in r²SCAN+rVV10 is typically 20 to 30% too narrow, by our tests."], "caution": "Some of these results are doubtful; see the notes after them.", "structure": {"cell": {"a": 5.703, "c": 9.33}, "sites": [["In", "2a", 0, 0, 0], ["As", "2c", 0, 0.5, 0.25], ["S", "8g", 0.2063, 0.2518, 0.3744]], "relaxed_in": "r²SCAN+rVV10", "starting_structure": "a calculated one from the Alexandria database"}, "values": {"host_band_gap_eV": 2.94, "stable_charges": [1, 0, -1], "transition_levels": [{"charges": "+1/0", "above_valence_band_eV": null, "below_conduction_band_eV": null}, {"charges": "0/-1", "above_valence_band_eV": 0.89, "below_conduction_band_eV": 2.05, "kind": "hole localised at the defect"}], "formation_energy_with_fermi_level_at_valence_band_top_eV": {"+1": 0.23, "0": 0.62, "-1": 1.51}, "formation_energy_with_fermi_level_in_mid_gap_eV": 0.05, "growth_for_these_energies": {"favours_the_defect": "most", "chemical_potentials_from_elements_at_0_K_eV": {"Si": -2.26, "As": -0.43}, "in_equilibrium_with": ["the phases into which the crystal would decompose, in its place", "elemental S", "solid As₂S₃ from the Materials Project", "solid SiS₂ from the Materials Project"]}, "unpaired_electrons": {"+1": 0, "0": 1, "-1": 0}, "capture_of_a_carrier": {"charge_before": 0, "captures": "electron", "zero_phonon_line_eV": 2.05, "relaxation_energy_eV": 0.72, "mean_phonon_energy_meV": 30, "huang_rhys_factor": 24.0, "classical_barrier_to_nonradiative_capture_eV": 0.61, "emission_peak_if_radiative_eV": 1.32, "emission_width_at_300_K_eV": 0.48}}, "ground_state": {"method": "r²SCAN+rVV10", "program": "our DFT code", "energy_above_hull_meV_per_atom": 84, "magnetic_order": "none"}, "notes_on_the_results": {"notes": ["Aligned by the mean electrostatic potential, HSE06's valence-band top lies 0.43 eV below r²SCAN+rVV10's, and its conduction-band bottom 0.36 eV above r²SCAN+rVV10's, whose gap is 2.15 eV with the supercell's settings. Unless it is said below, a deep level stays put while those edges move, so its depth changes by that edge's shift.", "The level (+1/0) isn't settled, since if the localised hole comes out too deep, it comes out too near the valence band. The crossing (+1/−1) doesn't depend on that, and lies 0.64 eV above the valence-band top. At the level (0/−1) the hole is localised on a pair of S that were 3.61 Å apart. Its energy is taken from the orbital that it empties, in the distorted cell with that orbital filled, since r²SCAN would spread it out, and moves with the valence-band top from r²SCAN to HSE06.", "At a charge of −1, it has 4 S at 2.11 Å, where As had 4 S at 2.18 Å. At a charge of +1, it has 4 S at 2.05 to 2.25 Å, where As had 4 S at 2.18 Å, and lies 0.3 Å off the site, and one In atom has moved 1.3 Å away from the defect's site, and two S have formed a bond of 2.13 Å. At a charge of 0 the defect has the localised hole. It is shared by two S, which close from 3.61 to 3.17 Å and hold 45% and 42% of its orbital.", "These energies put the crystal 84 meV per atom above its competing phases of other formulas, so it is taken as level with them, which narrows the chemical potentials' range or fixes them.", "At a charge of 0 the defect can capture an electron from the conduction-band bottom, which frees 2.05 eV. The atoms then move, by 3.8 amu^½ Å in mass-weighted distance, and give 0.72 eV to phonons, so the emission peaks at 1.32 eV. Of that relaxation, 0.13 eV is the correction for the cell's size, mostly for the ions' polarisation beyond it. The motion and its forces are only those within the cell. By the forces that set off that motion, the phonons' mean energy is 30 meV, and so the Huang–Rhys factor is 24. That makes the band 0.35 eV wide at half its height in the cold, and 0.48 eV at 300 K. The two states' parabolas cross 0.61 eV up, which is the classical barrier to capture without light. Any error in HSE06's gap passes into these energies. Stiff modes rule the phonons' mean energy, so the Huang–Rhys factor is a lower bound. In our tests in GaN, this method's emission peaks were 0.15 to 0.9 eV too low.", "At a charge of −1 at least one starting structure didn't settle, or rearranged the whole cell, and is left out.", "These numbers aren't settled, and are only for information. Counted from the valence-band top, the runs put the level (+1/0) at 0.39 eV.", "With the Fermi level less than 1.42 eV below the conduction-band bottom its energy is below zero, so it would form until it had pushed the Fermi level back. No growth is in equilibrium with so unstable a crystal. Its own atoms' chemical potentials are on average 0.08 eV higher than those that are used, and one element's may be many times that, which would shift the formation energies, but not the levels.", "The charge 0 is stable by only 0.25 eV, which is within this method's error, so it may not be stable at all. This Si has no valence electron left to give once the defect's charge is −1, so at +1 the further holes are on the host's atoms. Only the nearest neighbours are listed, so longer bonds may be left out. HSE06 often makes so wide a gap too narrow, by a few tenths of an eV or, in the widest, by over 2 eV, so levels may lie further from one edge or both than is given, and one just inside the true gap may be missed. The edges' error also passes into the formation energies of charged states, and of those with a shallow or localised carrier."]}, "run_times": {"this_property": ["Our DFT code, r²SCAN single point, 2 runs (6 atoms): 6 s (4×4×4 k-mesh) and 8 s (245 k-points) on 4 vCPUs.", "Our DFT code, r²SCAN single point with band energies, 2 runs (6 atoms, 4×4×4 k-mesh): 6 s (bands at 18 k-points) and 12 s (bands at 81 k-points) on 4 vCPUs (Intel Xeon 6975P-C).", "Our DFT code, HSE06 single point with band energies (6 atoms, 4×4×4 k-mesh, bands at 2 k-points): 19 s on 16 vCPUs (AMD EPYC).", "Our DFT code, r²SCAN single point with band energies (6 atoms, 5×5×5 k-mesh, bands at 4 k-points): 7 s on 4 vCPUs (AMD EPYC).", "Our DFT code, r²SCAN DFPT Γ-point phonons, permittivity and Born charges with their ground state (6 atoms, 5×5×5 k-mesh, further k-points of its own for the field's response): 26 s on 4 vCPUs (Intel Xeon 6975P-C).", "pydefect, finite-size charge corrections, 23 runs: 2 to 4 s each on 4 vCPUs, summing to 64 s.", "Its runs, timed or not, include those on the perfect crystal, and any on an element, but not those behind its hull of competing phases."]}}